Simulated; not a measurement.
{"formula": "C4H11GaN2S2", "space_group": "P2_1/c", "property": "band gap under pressure", "method": {"name": "r²SCAN+rVV10, from cells of slightly less and more volume with the shape and atoms relaxed, at 0 K", "program": "dft", "known_error": "In our tests of r²SCAN on nine mostly stiff crystals without moments, the gap's dE/d ln V was on average 1.0 eV from the measured one and its dE/dP 7 meV per GPa, though a soft crystal's error per GPa can be many times that."}, "notes": ["Its molecules, chains or layers are only weakly bound to one another, so the modulus, and any slope per GPa, is rough.", "The remaining notes are on the crystal's structure and ground state.", "The gap in r²SCAN+rVV10 is typically 20 to 30% too narrow, by our tests."], "structure": {"cell": {"a": 6.015, "b": 15.563, "c": 8.581, "beta": 104.85}, "sites": [["N", "4e", 0.2039, 0.1469, 0.394], ["N", "4e", 0.2161, 0.2051, 0.712], ["H", "4e", 0.0695, 0.6021, 0.0122], ["H", "4e", 0.0761, 0.2082, 0.0262], ["H", "4e", 0.1276, 0.7406, 0.8883], ["H", "4e", 0.1463, 0.6813, 0.1628], ["H", "4e", 0.1737, 0.0994, 0.3084], ["H", "4e", 0.1591, 0.1538, 0.7686], ["H", "4e", 0.2449, 0.2415, 0.2937], ["H", "4e", 0.3256, 0.0538, 0.5782], ["H", "4e", 0.4477, 0.6571, 0.7261], ["H", "4e", 0.4625, 0.6013, 0.0042], ["H", "4e", 0.495, 0.2403, 0.6249], ["Ga", "4e", 0.2511, 0.5029, 0.4977], ["C", "4e", -0.0105, 0.1615, 0.4418], ["C", "4e", 0.027, 0.2305, 0.57], ["C", "4e", 0.3805, 0.1145, 0.5331], ["C", "4e", 0.4307, 0.1811, 0.6658], ["S", "4e", 0.0693, 0.543, 0.6915], ["S", "4e", 0.4766, 0.6009, 0.4154]], "relaxed_in": "r²SCAN+rVV10", "starting_structure": "a measured one from the Crystallography Open Database"}, "values": {"gap_slope_with_pressure_meV_per_GPa": 79.2, "gap_slope_with_log_volume_eV": -1.58, "least_direct_gap_slope_with_log_volume_eV": -1.39, "hydrostatic_bulk_modulus_GPa": 20.0}, "ground_state": {"method": "r²SCAN+rVV10", "program": "dft", "energy_above_hull_meV_per_atom": 96, "band_gap_eV": 4.06, "magnetic_order": "none"}, "notes_on_the_results": {"notes": ["With 2% less and more volume (steps of 0.02 in ln V), and the shape and atoms relaxed, the pressure changes by +0.43 and −0.37 GPa, which is a bulk modulus of 20.0 GPa. Each 1% of volume changes a by 0.20%, b by 0.26% and c by 0.52%, and the angles too.", "The r²SCAN+rVV10 gap changes by +33 meV when squeezed and by −31 meV when stretched, so dE/d ln V is −1.58 eV and dE/dP is 79.2 meV per GPa.", "The least direct gap changes by +29 meV when squeezed and by −27 meV when stretched, so its dE/d ln V is −1.39 eV and its dE/dP is 69.7 meV per GPa."]}, "run_times": {"this_property": ["r²SCAN+rVV10 relaxation in a fixed cell, 9 runs (80 atoms, 48 k-points): from 33 s (2 steps) to 1.8 min (8 steps) on 16 vCPUs (AMD EPYC), summing to 9.4 min.", "r²SCAN+rVV10 single point with band energies, 3 runs (80 atoms, 12 k-points, bands at 51 k-points): 18 to 27 s each on 16 vCPUs (AMD EPYC), summing to 69 s.", "Together these used 2.8 vCPU-hours."]}}